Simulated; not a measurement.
{"material": "A monolayer of AgAlP₂Se₆, of CuInP₂S₆'s type", "series": ["Monolayers of CuInP₂S₆'s type, with X, Al and Se: the element X changes", "Monolayers of CuInP₂S₆'s type, with Ag, X and Se: the element X changes", "Monolayers of CuInP₂S₆'s type, with Ag, Al and X: the element X changes"], "method": "Plane-wave PAW DFT in VASP, with static nuclei and a dipole correction, for a free-standing layer. It's relaxed in r²SCAN+rVV10 at 500 eV and 6×6 k-points, and everything is relaxed again in each of r²SCAN, PBEsol and LDA. The polar form's lattice is relaxed. HSE06 gives single points on the r²SCAN+rVV10 structures, at 350 eV and 3×3 k-points. Levels are generalised Kohn–Sham ones, on the mesh and the lines of symmetry, or for HSE06 on its mesh and at the main method's edges and valleys. Spin–orbit coupling is left out unless it's named, and starts with spin were tried in r²SCAN+rVV10. The layer's type of structure is assumed, and it may never have been made in that form. The polar form is tested by shaking it and relaxing it again without symmetry, in one cell. A reversal is the same in every cell, on the polar form's lattice. Its path is a climbing-image elastic band without symmetry, by way of the lowest of several forms that lie midway between the polarities. Any other of those that lies under that band's top gets a band too, and the lowest top, to within 1%, is the barrier. It's tested for a lower way beside it, by its curvatures or, if it's a midway form, by a shake. HSE06's barrier is only the highest of its energies at the summits and wells of r²SCAN+rVV10's path, and not its own saddle's. Real layers switch by nuclei and moving walls, so the barrier gives no coercive field or Curie temperature. The FFT grids are set by hand, so that compared runs share them, and VASP warns wherever one is under its accurate size.", "definitions": "The cell is hexagonal, with 10 atoms. The polar shift is the height of the mobile ion (Cu or Ag) over the middle of the chalcogens' two planes. The potential's step is the electrostatic potential in the vacuum above less that below, and so is positive where the dipole points up. An electron's vacuum level is that much higher below than above. The polarisation is the dipole per area, which is ε₀ times the step.", "known_errors": ["Against measurements, r²SCAN+rVV10's mean absolute error, as a share of their mean, is 0.4% for lattice constants (16 values; 8% in changes between like cases, with 15 of 16 the right way; mark met); 21% for polar displacements in the types of NbOI₂ and CuInP₂S₆ (8 values, mostly too low; 33% in changes between like cases, with 5 of 5 the right way; mark missed); 5% for the metals' pairing in NbOI₂'s type (3 values, mostly too high; 16% in changes between like cases, with 3 of 3 the right way; mark met); and it's right on whether one cell is polar, antipolar or centred for 17 of 17 compounds (mark met). The marks are our own, and were set beforehand. Nearly all those measurements are of bulk crystals, and some at room temperature. They don't include the lattices of SnS, SnSe, GeS or GeSe, on which the methods differ far more.", "Polarisations and barriers weren't checked against measurements. In an early sample of these monolayers, r²SCAN+rVV10's barriers differ from the RPA's by 4.6% (4 cases, mostly above, and 8% at worst). A barrier depends steeply on the lattice. Repeats with other shakes and four times the search found no lower form, and moved the relaxed barriers by up to 0.2 meV a cell in SnS, GeSe and In₂Se₃, and 2.5 meV (0.9%) in CuInP₂S₆.", "In an early sample, Quantum ESPRESSO differs from VASP by 0.1% (2 cases, mostly below, and 0.8% at worst) in the polarisation, and 3.0% (2 cases, and 47% at worst) in the barrier. Each such percentage is the sum of the differences' sizes over the sum of the values'. A later case can differ by more than the sample's worst.", "Band edges and gaps weren't checked against measurements. These methods' gaps, HSE06's included, are usually under a free layer's quasiparticle gap."], "verdict": {"r²SCAN+rVV10": "It has no polar well of 0.1 meV a cell or more.", "r²SCAN": "It has no polar well of 0.1 meV a cell or more.", "PBEsol": "It has no polar well of 0.1 meV a cell or more.", "LDA": "It has no polar well of 0.1 meV a cell or more.", "methods_agree_on_whether_it_has_a_stable_polar_form": "yes"}, "form_relaxed_from_a_polar_start": {"r²SCAN+rVV10": {"lattice_A": [6.346], "thickness_A": 3.4, "polar_shift_A": 0.002}, "r²SCAN": {"lattice_A": [6.373], "thickness_A": 3.4, "polar_shift_A": 0.001}, "PBEsol": {"lattice_A": [6.299], "thickness_A": 3.4, "polar_shift_A": 0.0}, "LDA": {"lattice_A": [6.242], "thickness_A": 3.37, "polar_shift_A": 0.0}, "r²SCAN+rVV10_bonds_A": ["Ag: 6 Se at 2.86", "Al: 6 Se at 2.58"], "potential's_step_V": {"r²SCAN+rVV10": 0.001, "r²SCAN": 0.001, "PBEsol": 0.0, "LDA": 0.0, "HSE06": 0.001}, "gap_eV": {"r²SCAN+rVV10": 1.881, "r²SCAN": 1.859, "PBEsol": 1.482, "PBEsol with spin–orbit coupling": 1.424, "LDA": 1.47, "HSE06": 2.463}, "valence_and_conduction_edges_against_the_vacuum_above_eV": {"r²SCAN+rVV10": [-5.699, -3.818], "r²SCAN": [-5.72, -3.862], "PBEsol": [-5.416, -3.935], "PBEsol with spin–orbit coupling": [-5.353, -3.929], "LDA": [-5.547, -4.077], "HSE06": [-6.087, -3.624]}, "their_places": {"r²SCAN+rVV10": ["M", "Γ"], "PBEsol with spin–orbit coupling": ["Γ", "Γ"], "HSE06": ["M", "Γ"]}}, "other_forms'_energies_on_that_lattice_meV_per_cell": {"with no polar shift": {"r²SCAN+rVV10": 0.0, "r²SCAN": -0.01, "PBEsol": 0.0, "LDA": 0.0}}, "other_forms'_energies_on_their_own_lattices_meV_per_cell": {"with no polar shift": {"r²SCAN+rVV10": 0.0, "r²SCAN": -0.01, "PBEsol": 0.0, "LDA": 0.0}}, "other_forms_in_larger_cells": {"search": "The learned potential PET-MAD relaxed 96 shaken starts in cells of 1×1, 2×1 and 1×2, on the polar form's lattice. It found no other form lower than 10 meV an atom above the polar one."}, "r²SCAN+rVV10_structure_relaxed_from_a_polar_start": {"cell_A": [[5.4958, -3.173, 0.0], [5.4958, 3.173, 0.0], [0.0, 0.0, 18.0]], "fractional_positions": {"Ag": "0.3333 0.3333 0.5001", "Al": "0.6667 0.6667 0.5000", "P": "0.0000 0.0000 0.5616; 0.0000 0.0000 0.4384", "Se": "0.9618 0.3523 0.5945; 0.6859 0.3522 0.4055; 0.6859 0.9618 0.5945; 0.9619 0.6859 0.4055; 0.3523 0.6859 0.5945; 0.3522 0.9619 0.4055"}}, "run_times": ["r²SCAN+rVV10 relaxation in VASP, 2 runs (10 atoms): 256 to 1,719 s each on 16 vCPUs (AMD EPYC, Intel Xeon).", "r²SCAN+rVV10 single point and bands in VASP (10 atoms): 225 s on 32 vCPUs (AMD EPYC).", "r²SCAN+rVV10 relaxation in VASP, 2 runs (10 atoms): 155 to 213 s each on 8 vCPUs (AMD EPYC, Intel Xeon).", "r²SCAN+rVV10 relaxation in VASP (10 atoms): 642 s on 32 vCPUs (AMD EPYC).", "r²SCAN relaxation in VASP (10 atoms): 1,524 s on 16 vCPUs (AMD EPYC).", "r²SCAN single point and bands in VASP (10 atoms): 111 s on 32 vCPUs (Intel Xeon).", "r²SCAN relaxation in VASP, 2 runs (10 atoms): 118 to 119 s each on 8 vCPUs (Intel Xeon).", "r²SCAN relaxation in VASP (10 atoms): 774 s on 32 vCPUs (AMD EPYC).", "PBEsol relaxation in VASP, 3 runs (10 atoms): 62 to 1,189 s each on 8 vCPUs (AMD EPYC).", "PBEsol single point and bands in VASP (10 atoms): 68 s on 16 vCPUs (AMD EPYC).", "PBEsol single point and bands with spin–orbit coupling in VASP (10 atoms): 321 s on 32 vCPUs (AMD EPYC).", "PBEsol relaxation in VASP (10 atoms): 556 s on 16 vCPUs (AMD EPYC).", "LDA relaxation in VASP, 3 runs (10 atoms): 50 to 1,142 s each on 8 vCPUs (AMD EPYC).", "LDA single point and bands in VASP (10 atoms): 94 s on 16 vCPUs (AMD EPYC).", "LDA relaxation in VASP (10 atoms): 512 s on 16 vCPUs (AMD EPYC).", "HSE06 single point in VASP (10 atoms): 231 s on 32 vCPUs (AMD EPYC).", "r²SCAN+rVV10 single points with spin in VASP (10 atoms): 245 s on 16 vCPUs (AMD EPYC).", "a search for other forms with the learned potential PET-MAD (20 atoms): 103 s on 16 vCPUs (AMD EPYC)."]}